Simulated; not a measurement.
{"formula": "NaCaMnO4", "space_group": "Cmcm", "property": "altermagnetism and spin splitting", "method": {"name": "r²SCAN+U (U = 1.7 eV on Mn)", "program": "dft", "known_error": "Its classing of a given order agreed with a second analysis for all 137 antiferromagnets in our tests, so it is as sure as the calculated order and structure."}, "notes": ["These values belong to the calculated collinear order, which may well not be the real one, and another order would have others.", "The remaining notes are on the crystal's structure and ground state.", "In our tests on oxides, the gap in r²SCAN with a U missed measured ones by 0.5 eV on average, and was about as often too wide as too narrow.", "r²SCAN+U can choose the wrong magnetic order, or give one to a crystal that really has none."], "values": {"is_altermagnet": false, "largest_spin_moment_within_a_sphere_μB": 1.51}, "structure": {"cell": {"a": 5.791, "b": 9.189, "c": 7.15}, "sites": [["Na", "4c", 0, 0.3206, 0.25], ["Ca", "4a", 0, 0, 0], ["Mn", "4c", 0, 0.6478, 0.25], ["O", "8f", 0, 0.2477, 0.5599], ["O", "8g", 0.2393, 0.5374, 0.25]], "relaxed_in": "r²SCAN+U (U = 1.7 eV on Mn)", "starting_structure": "a calculated one from the Open Quantum Materials Database"}, "ground_state": {"method": "r²SCAN+U", "program": "dft", "energy_above_hull_meV_per_atom": 36, "magnetic_order": "antiferromagnetic"}, "notes_on_the_results": {"notes": ["In the calculated order, spins are opposed in all of the Mn–Mn pairs at 4.49 Å and in all at 4.97 Å. The real crystal's pattern can be another.", "It isn't an altermagnet, since an inversion takes one spin's atoms to the other's, which makes the two spins' bands the same at every k-point. None of the orders that were searched is one."]}}